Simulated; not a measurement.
{"formula": "HgCd2S3", "space_group": "Cmc2_1", "property": "point defect", "of": {"defect": "N on S's site", "site": ["S", "8b", 0.1679, 0.3351, 0.125]}, "method": {"name": "r²SCAN+rVV10 supercell at one k-point, searched from several starting structures in PBEsol, corrected for its size, and set against HSE06's band edges", "program": "VASP 6.6.1, with our DFT code for the band edges and the permittivity, and pydefect 0.10.1 for the correction", "known_error": "Twenty-four acceptors' levels were 0.26 eV from measured ones on average, and mostly too deep; formation energies were 0.5 eV off for Schottky and Frenkel pairs, nearly all in halides, and a like calculation of neutral oxygen vacancies was 0.8 eV off."}, "notes": ["Charges from +3 to −1 were calculated, in a supercell of 48 atoms whose images lie 9.9 Å apart. There, at one mean-value k-point, away from Γ, VASP relaxed 18 defect structures with PBEsol, and then, with r²SCAN+rVV10, the best at each charge that the defect held. A relaxation stops, often at its first step in the second functional, once it is predicted to gain under 4 meV more in the first or 8 meV in the second, and that gain is counted. One that runs out of steps may have up to 50 meV left. The size correction (after Kumagai and Oba) uses a static permittivity of 11.0 to 12.2 by axis. Of two sites it is on the one that is lowest at a charge of −1, by 0.02 eV in PBEsol. Its other charges were started only there, and on another site its levels may differ.", "N₂ is taken as no richer than at 1000 K and 1 bar, and all else is at 0 K.", "Only the nearest neighbours are listed, so longer bonds may be left out.", "The remaining notes are on the crystal's structure and ground state.", "Without spin–orbit coupling, a narrow gap in r²SCAN+rVV10 of a compound of Sb, Te, Hg or Tl can be too wide as well as too narrow."], "caution": "Some of these results are doubtful; see the notes after them.", "structure": {"cell": {"a": 12.447, "b": 7.189, "c": 6.767}, "sites": [["Hg", "4a", 0, 0.1678, 0], ["Cd", "8b", 0.1669, 0.3331, 0.4997], ["S", "4a", 0, 0.1683, 0.6216], ["S", "8b", 0.1679, 0.3351, 0.125]], "relaxed_in": "r²SCAN+rVV10", "starting_structure": "a calculated one from the Alexandria database"}, "values": {"host_band_gap_eV": 1.61, "stable_charges": null, "transition_levels": [{"charges": "+2/+1", "above_valence_band_eV": null, "below_conduction_band_eV": null}, {"charges": "+1/-1", "above_valence_band_eV": null, "below_conduction_band_eV": null}], "formation_energy_with_fermi_level_at_valence_band_top_eV": {"+2": 3.83, "+1": null, "-1": 4.85}, "formation_energy_with_fermi_level_in_mid_gap_eV": 4.04, "growth_for_these_energies": {"favours_the_defect": "most", "chemical_potentials_from_elements_at_0_K_eV": {"N": -1.03, "S": -0.48}, "in_equilibrium_with": ["the phases into which the crystal would decompose, in its place", "elemental Hg", "N₂ gas at 1000 K and 1 bar", "solid HgS from the Materials Project"]}, "unpaired_electrons": {"+2": 1, "+1": 0, "-1": 0}}, "ground_state": {"method": "r²SCAN+rVV10", "program": "our DFT code", "energy_above_hull_meV_per_atom": 17, "magnetic_order": "none"}, "notes_on_the_results": {"notes": ["Aligned by the mean electrostatic potential, HSE06's valence-band top lies 0.36 eV below r²SCAN+rVV10's, and its conduction-band bottom 0.27 eV above r²SCAN+rVV10's, whose gap is 0.98 eV with the supercell's settings. These values leave out spin–orbit coupling, which narrows the ground state's gap by 0.02 eV. Unless it is said below, a deep level stays put while those edges move, so its depth changes by that edge's shift.", "At a charge of −1, it has 1 Hg at 2.16 Å and 3 Cd at 2.18 Å, where S had 3 Cd at 2.53 Å and 1 Hg at 2.55 Å. At a charge of +2, with one unpaired electron and 73% of the atoms' spin on one N, it has 1 S at 1.66 Å, 1 Cd at 2.19 Å and 1 Hg at 2.21 Å, where S had 3 Cd at 2.53 Å and 1 Hg at 2.55 Å (of which 2 Cd are now 4.36 to 4.50 Å away), and lies 1.8 Å off the site, and one S atom has moved 0.7 Å towards the defect's site.", "At a charge of +1 it or the atoms near it can rearrange, but the best such structure that was found misses being stable by 0.67 eV where it comes nearest: it has 1 S at 1.68 Å, 1 Hg at 2.11 Å and 1 Cd at 2.15 Å, where S had 3 Cd at 2.53 Å and 1 Hg at 2.55 Å (of which 2 Cd are now 3.80 to 3.97 Å away), and lies 1.5 Å off the site, and one S atom has moved 1.0 Å towards the defect's site.", "These energies put the crystal 17 meV per atom above its competing phases of other formulas, which is within the functional's error, so it is taken as level with them, which narrows the chemical potentials' range or fixes them.", "The following capture's numbers are only for information, and aren't settled, since one of its two states is never stable. At a charge of 0 the defect can capture an electron from the conduction-band bottom, which frees 1.30 eV. The atoms then move, by 2.6 amu^½ Å in mass-weighted distance, and give 0.37 eV to phonons, so the emission peaks at 0.93 eV. Of that relaxation, 0.12 eV is the correction for the cell's size, mostly for the ions' polarisation beyond it. The motion and its forces are only those within the cell. By the forces that set off that motion, the phonons' mean energy is 25 meV, and so the Huang–Rhys factor is 15. That makes the band 0.23 eV wide at half its height in the cold, and 0.34 eV at 300 K. The two states' parabolas cross 0.58 eV up, which is the classical barrier to capture without light. Any error in HSE06's gap passes into these energies. This capture is at the level (0/−1), 0.31 eV above the valence-band top and 1.30 eV below the conduction-band bottom. That isn't among the levels above, since the state at a charge of 0 misses being stable by 0.03 eV where it comes nearest. In that state the hole traps itself. 35% of its orbital is on one N, with 7% on one Cd and 6% on one Hg nearby. The N's bond to Hg, of 2.16 Å, lengthens by 0.03 Å, and its 3 bonds to Cd, of 2.18 Å, lengthen by between 0.10 and 0.13 Å.", "At a charge of +3 at least one starting structure didn't settle, or rearranged the whole cell, and is left out.", "The closed shell at a charge of +1 came out unstable beside a stable open one, from whose structure it wasn't started. So a lower form or spin of it may have been missed, and its energy and levels aren't settled.", "These numbers aren't settled, and are only for information. The charges that came out stable are +2 and −1. With the Fermi level at the valence-band top, the formation energy came out at 4.83 eV at a charge of +1. Counted from the valence-band top, the runs put the level (+2/−1) at 0.34 eV.", "With the Fermi level at the valence-band top, the formation energy is 4.54 eV at a charge of 0. By these runs that charge is never stable."]}, "run_times": {"this_property": ["Our DFT code, r²SCAN single point, 2 runs (12 atoms): 9 s (36 k-points) and 24 s (128 k-points) on 4 vCPUs (AMD EPYC).", "Our DFT code, r²SCAN single point with band energies, 2 runs (12 atoms, 36 k-points): 11 s (bands at 4 k-points) and 29 s (bands at 55 k-points) on 4 vCPUs (AMD EPYC).", "Our DFT code, HSE06 single point (12 atoms, 64 k-points): 2.5 min on 16 vCPUs (Intel Xeon).", "Our DFT code, r²SCAN single point with band energies (12 atoms, 64 k-points, bands at 4 k-points): 25 s on 4 vCPUs (Intel Xeon).", "Our DFT code, r²SCAN DFPT Γ-point phonons, permittivity and Born charges with their ground state (12 atoms, 96 k-points, 336-point k-mesh for the density and further k-points of its own for the field's response): 4.8 min on 16 vCPUs (Intel Xeon).", "pydefect, finite-size charge corrections, 23 runs: 2 to 3 s each on 4 vCPUs, summing to 49 s.", "Its runs, timed or not, include those on the perfect crystal, and any on an element, but not those behind its hull of competing phases."]}}